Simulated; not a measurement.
{"formula": "TeO2", "space_group": "P4_12_12", "property": "the electronic and static permittivities, Born charges and optical vibrations at Γ", "method": {"name": "the dielectric response, starting from the crystal as relaxed in PBE+D3", "program": "our DFT code", "run_in": "PBE+D3", "as_run": ["Our DFT code calculated the response to a field and the vibrations at Γ by perturbation theory in PBE+D3, for the relaxed crystal."], "by_quantity": ["birefringence: PBE+D3, of the electrons alone, at long wavelengths; in size", "refractive index: PBE+D3, of the electrons alone, at long wavelengths"], "in_general": "Perturbation theory gives the electronic permittivity and, except in most magnets, the Born charges. Where it can't take the ground state's functional, another stands in. Harmonic vibrations give the ions' part. Against measurements, r²SCAN's electronic permittivity was typically 5% off (HSE06's 2%), at worst 31% high or 66% low, and the top frequency 3%. Across 120 crystals, r²SCAN's static permittivity was typically 4% off below 20, and 21% above. Our DFT code gives the electrons' response and force constants. A repeat uses VASP. Our own scripts take slopes where runs give only forces or Berry phases, impose symmetry and sum rules, find the modes, and apply Gonze and Lee's formulas."}, "notes": ["Our DFT code calculated the response to a field and the vibrations at Γ by perturbation theory in PBE+D3, for the relaxed crystal."], "values": {"electronic_permittivity": 5.89, "static_permittivity": 26.0, "refractive_index": 2.427, "birefringence": 0.166, "lowest_optical_vibration_at_Γ_in_cm⁻¹": 62, "highest_vibration_at_Γ_without_the_longitudinal_shift_in_cm⁻¹": 720, "highest_vibration_at_Γ_with_the_longitudinal_shift_in_cm⁻¹": 747}, "structure": {"cell": {"a": 4.865, "c": 7.536}, "sites": [["Te", "4a", 0.0222, 0.0222, 0], ["O", "8b", 0.141, 0.2513, 0.1923]], "relaxed_in": "PBE+D3", "starting_structure": "a measured one from the Crystallography Open Database"}, "notes_on_the_results": {"notes": ["Electronic permittivity ε∞, with the ions held: 5.62 in the plane of a and b and 6.44 along c, with a mean of 5.89. Well below the gap and above the vibrations, the mean gives a refractive index of 2.427, and the birefringence is 0.166, with the higher index for a field along c.", "Born charges in e, as means over directions: Te +5.11 (principal values +3.22, +5.20 and +6.90), O −2.55 (principal values −4.61, −1.95 and −1.10).", "Static permittivity, with the ions free and the cell held: 24.7 in the plane of a and b and 28.4 along c, with a mean of 26.0. Of the 20.1 that the ions add to the mean, 5.73 comes from the vibration at 169 cm⁻¹ (kinetic energy 58% Te and 42% O), 3.88 from that at 88 cm⁻¹ (79% Te and 21% O) and 3.18 from that at 280 cm⁻¹ (82% O and 18% Te). The polar vibrations' mean frequency, weighted by what each adds and taken over inverse squares, is 152 cm⁻¹.", "Optical vibrations at Γ, without the longitudinal shift, run from 62 to 720 cm⁻¹, and number 33. The lowest one's kinetic energy is 52% Te and 48% O, and the highest one's 95% O. With the field that a long polar wave brings, the highest frequency in any direction is 747 cm⁻¹."]}, "run_times": {"this_calculation": ["Our DFT code, PBE+D3 DFPT Γ-point phonons, permittivity and Born charges with their ground state (12 atoms, 96 k-points, 384-point k-mesh for the field's response in a reduced basis): 83 s on 16 vCPUs (Intel Xeon)."]}}